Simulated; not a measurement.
{"formula": "Mo2Pd5Pt5", "space_group": "C2/m", "property": "Bader charges", "method": {"name": "r²SCAN, with Bader's analysis of the density", "program": "our DFT code", "known_error": "In our tests on over 100 crystals, our DFT code's and VASP's mean charges of an element differed by 0.01 e in the median, and by about 0.3 e at most, in perchlorates, where our DFT code's match a calculation with all the electrons."}, "notes": ["Sites are numbered by element in the order of the structure's list, and are given only where an element's atoms differ by 0.05 e or more.", "A Bader charge is not an oxidation state: in a salt it's usually smaller, and in an alloy it also counts how the atoms share the space.", "Our own script averages the atoms' charges, and gives any maximum of the density on a bond between two like atoms of a non-metal or metalloid to those atoms.", "Electrons between the atoms, as in an electride, count as an atom's unless the density has a maximum there.", "The values leave out spin–orbit coupling."], "structure": {"cell": {"a": 11.773, "b": 3.9, "c": 8.767, "beta": 116.18}, "sites": [["Mo", "4i", 0.0855, 0, 0.755], ["Pd", "2a", 0, 0, 0], ["Pd", "4i", 0.1633, 0, 0.5017], ["Pd", "4i", 0.2549, 0, 0.2537], ["Pt", "2d", 0, 0.5, 0.5], ["Pt", "4i", 0.3318, 0, 0.0003], ["Pt", "4i", 0.4263, 0, 0.7506]], "relaxed_in": "r²SCAN", "starting_structure": "a calculated one from the Alexandria database"}, "values": {"mean_charges_e": {"Mo": 1.23, "Pd": -0.08, "Pt": -0.41}, "charges_of_unlike_sites_e": {"Pd1": -0.03, "Pd2": -0.08, "Pd3": -0.1, "Pt1": -0.48, "Pt2": -0.4, "Pt3": -0.39}, "mean_basin_volumes_Å3": {"Mo": 12.5, "Pd": 14.5, "Pt": 16.6}}, "ground_state": {"method": "r²SCAN", "program": "our DFT code", "energy_above_hull_meV_per_atom": 26, "magnetic_order": "none"}, "run_times": {"this_property": ["Our DFT code, r²SCAN single point with Bader charges (12 atoms, 525 k-points): 26 s on 16 vCPUs (Intel Xeon)."]}}